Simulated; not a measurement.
{"formula": "LiMn3Se2S4", "space_group": "P-3m1", "property": "magnetic ground state among collinear orders", "method": {"name": "r²SCAN+rVV10", "program": "dft", "known_error": "On metals of V to Ni other than oxides and halides in our tests, it told rightly whether a magnet has a net moment or is an antiferromagnet in 82 of 96, made strong magnets' net moments 14% too large on average, and gave moments to 13 of 22 that have no magnetic order. Its competing phases and elements may have used any of our builds. Put on one zero, their energies agreed within 0.13 meV per atom in nine of ten, but about one magnetic run in fifty ended in another state."}, "notes": ["The moments are spins alone, and a site's is that within a sphere whose radius is about 0.4 of its atom's shortest bond.", "A label such as Mn1 counts that element's sites, in the structure's order.", "The polarisation is averaged over about 0.1 eV.", "Moments that are too large can reverse the polarisation's sign, as they do in iron.", "In our tests, without rVV10, r²SCAN made most magnetic metals' net moments too large, a few by over half. A weak moment can be several times too large, and even a large one may not be real.", "Without a U, r²SCAN+rVV10 can turn an insulating sulfide or selenide with moments into a metal, as r²SCAN did GaV₄S₈ in our tests, though most such metals had no gap in HSE06 either."], "caution": "Some of these results are doubtful; see the notes after them.", "structure": {"cell": {"a": 3.468, "c": 17.283}, "sites": [["Li", "1a", 0, 0, 0], ["Mn", "1b", 0, 0, 0.5], ["Mn", "2c", 0, 0, 0.1745], ["Se", "2d", "1/3", "2/3", 0.4166], ["S", "2d", "1/3", "2/3", 0.0934], ["S", "2d", "1/3", "2/3", 0.752]], "relaxed_in": "r²SCAN+rVV10", "starting_structure": "a calculated one from the Open Quantum Materials Database"}, "values": {"magnetic_order": "ferromagnetic", "kind_of_order_is_decided_in_this_method": true, "net_moment_μB_per_formula_unit": 10.02, "magnetisation_T": 0.65, "site_moments_μB": {"Mn1": 3.25, "Mn2": 3.47, "Se": -0.16, "S1": -0.04, "S2": -0.14}, "spin_polarisation_at_fermi_level_percent": 95, "list_of_orders": [{"order": "parallel spins", "energy_meV_per_magnetic_atom": 0}, {"order": "spins opposed in none of the Mn1–Mn1 pairs at 3.47 Å, none of the Mn1–Mn2 pairs at 5.62 Å and all of the Mn2–Mn2 pairs at 6.03 Å", "energy_meV_per_magnetic_atom": 16.7}, {"order": "spins opposed in none of the Mn1–Mn1 pairs at 3.47 Å, all of the Mn1–Mn2 pairs at 5.62 Å and none of the Mn2–Mn2 pairs at 6.03 Å", "energy_meV_per_magnetic_atom": 21}]}, "ground_state": {"method": "r²SCAN+rVV10", "program": "dft", "energy_above_hull_meV_per_atom": 28}, "notes_on_the_results": {"notes": ["By their coarse meshes of k-points, the list's energies can be several meV off.", "The crystal's relaxation moved far from the starting structure.", "This is the lowest state found from 14 collinear starts. The list's distances and energies, per Mn, are from rougher runs with fewer k-points, on the structure relaxed from parallel spins. With the two compared states relaxed and with the full k-points, the best other state of short period (spins opposed in none of the Mn1–Mn1 pairs at 3.47 Å, all of Mn1–Mn2 at 5.62 Å and none of Mn2–Mn2 at 6.03 Å) lies 19.0 meV per Mn higher. An order that turns over less often, as with two layers up and two down, or unevenly, as with one spin in four, lies closer to parallel spins, at +16.7 meV per Mn with the full k-points, but isn't counted as the best other state. The list leaves out further states, from +35 up.", "It isn't a half-metal: the minority spin has a gap of 0.31 eV, but the Fermi level lies 0.13 eV below it."]}}